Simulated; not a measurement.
{"formula": "Mg3NiPt12", "space_group": "P4/mmm", "property": "altermagnetism and spin splitting", "method": {"name": "r²SCAN", "program": "dft", "known_error": "Its classing of a given order agreed with a second analysis for all 137 antiferromagnets in our tests, so it is as sure as the calculated order and structure."}, "notes": ["In the calculated order, spins are opposed in all of the Ni–Ni pairs at 3.91 Å and in none at 5.53 Å. The real crystal's pattern can be another.", "The values leave out spin–orbit coupling.", "The remaining notes are on the crystal's structure and ground state.", "r²SCAN can give a metal moments that are too large, or that the real one lacks, and can choose the wrong order."], "structure": {"cell": {"a": 3.908, "c": 15.646}, "sites": [["Mg", "1a", 0, 0, 0], ["Mg", "2g", 0, 0, 0.2516], ["Ni", "1b", 0, 0, 0.5], ["Pt", "1c", 0.5, 0.5, 0], ["Pt", "1d", 0.5, 0.5, 0.5], ["Pt", "2h", 0.5, 0.5, 0.2527], ["Pt", "4i", 0, 0.5, 0.126], ["Pt", "4i", 0, 0.5, 0.3793]], "relaxed_in": "r²SCAN", "starting_structure": "a calculated one from the Alexandria database"}, "values": {"is_altermagnet": false, "largest_spin_moment_within_a_sphere_μB": 0.96}, "ground_state": {"method": "r²SCAN", "program": "dft", "energy_above_hull_meV_per_atom": 5, "magnetic_order": "antiferromagnetic"}, "notes_on_the_results": {"notes": ["It isn't an altermagnet, since a translation takes one spin's atoms to the other's, which makes the two spins' bands the same at every k-point. None of the orders that were searched is one."]}}